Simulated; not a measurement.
{"formula": "CsInGa2Cl8", "space_group": "P-3", "property": "relaxed structure and formation energy", "method": {"name": "r²SCAN+rVV10", "program": "dft"}, "notes": ["A learned potential took the relaxation's first steps, and DFT finished it. No distortion of lower symmetry was looked for, except any that an order of spins or orbitals brings, so the crystal may be unstable against one.", "The hull is built from a list of measured and predicted phases of these elements, in the same method. Most of those were relaxed by a learned potential and then loosely by DFT, which in a few left the potential's cell as it was.", "A label such as Cl1 counts that element's sites, in the structure's order.", "The formation energy is relative to bcc Cs, fcc In, α-Ga and Cl₂ molecules.", "Our list of phases has no other structure of this formula, so none was compared.", "The gap of a halide in r²SCAN+rVV10 is typically 25 to 35% too narrow, by our tests."], "structure": {"cell": {"a": 6.454, "c": 10.32}, "sites": [["Cs", "1a", 0, 0, 0], ["In", "1b", 0, 0, 0.5], ["Ga", "2d", "1/3", "2/3", 0.2213], ["Cl", "2d", "1/3", "2/3", 0.0099], ["Cl", "6g", 0.0042, 0.3546, 0.2886]], "relaxed_in": "r²SCAN+rVV10", "before_relaxation": {"source": "a calculated one from the Alexandria database", "space_group": "P-3", "cell": {"a": 6.779, "c": 10.816}, "sites": [["Cs", "1a", 0, 0, 0], ["In", "1b", 0, 0, 0.5], ["Ga", "2d", "1/3", "2/3", 0.2287], ["Cl", "2d", "1/3", "2/3", 0.025], ["Cl", "6g", 0.025, 0.3566, 0.2928]]}}, "values": {"formation_energy_eV_per_atom": -1.559, "energy_above_hull_meV_per_atom": 21, "cohesive_energy_eV_per_atom": 3.22, "band_gap_eV": 3.84, "gap_is_direct": true, "least_direct_gap_eV": 3.84, "density_g_per_cm3": 2.99, "volume_Å3_per_atom": 31.02, "magnetic_order": "none", "dimensions_of_bonding": 3, "is_polar": false, "nearest_neighbours_Å": {"Ga–Cl": 2.18, "In–Cl": 3.15, "Cs–Cl": 3.73}, "neighbours": {"Cs": "12 Cl (6 at 3.73 and 6 at 3.75 Å) [CsCl₁₂ cuboctahedron]", "In": "6 Cl at 3.15 Å [InCl₆ octahedron, angles 77 to 103°]", "Ga": "4 Cl at 2.18 Å [GaCl₄ tetrahedron]", "Cl1": "1 Ga at 2.18 Å and 3 Cs at 3.73 Å", "Cl2": "1 Ga at 2.18 Å, 1 In at 3.15 Å (Ga–Cl–In 123°) and 1 Cs at 3.75 Å"}, "lowest_mixture_of_other_formulas": [{"formula": "CsGaCl4", "space_group": "Pnma", "share_of_atoms": 0.5, "formation_energy_eV_per_atom": -1.846, "structure_is_from": "the Materials Project"}, {"formula": "InGaCl4", "space_group": "P2/c", "share_of_atoms": 0.5, "formation_energy_eV_per_atom": -1.314, "structure_is_by_analogy": true}], "energy_above_that_mixture_meV_per_atom": 21}, "notes_on_the_results": {"notes": ["Through its 6 Cl, In shares corners with 6 Ga. Through its 4 Cl, Ga shares corners with 3 In. That count leaves out Cs.", "No moments survive from a start with parallel spins.", "The band gap is direct, at A. The valence bands are as high at a point near k = (0.05, 0.14, 0.5), to within 0.01 eV. Here k is in the reciprocal axes of the conventional cell."], "on_the_method": {"known_error": "On compounds with a large volume per atom in our tests, it missed measured formation enthalpies by 0.06 eV per atom and volumes by 1.7% on average. Its competing phases and elements may have used any of our builds. Put on one zero, their energies agreed within 0.13 meV per atom in nine of ten, but about one magnetic run in fifty ended in another state."}}, "run_times": {"relaxation_and_ground_state": ["The learned potential PET-MAD, first guess at the structure, which DFT may not use (12 atoms): 20 s on 4 vCPUs (AMD EPYC).", "r²SCAN+rVV10 single point (12 atoms, 24 k-points, spin-polarised): 23 s on 4 vCPUs (Intel Xeon).", "r²SCAN+rVV10 relaxation, 2 runs (12 atoms): 11 s (24 k-points, 7 steps) and 21 s (150 k-points, 2 steps) on 16 vCPUs (Intel Xeon).", "r²SCAN+rVV10 single point with band energies (12 atoms, 24 k-points, bands at 51 k-points): 6 s on 16 vCPUs (AMD EPYC).", "r²SCAN+rVV10 single point with band energies (12 atoms, 24 k-points, bands at 25 k-points): 18 s on 4 vCPUs (Intel Xeon).", "Together these used 14 vCPU-minutes."]}}